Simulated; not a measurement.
{"formula": "RbTlSiS3", "space_group": "C2/m", "property": "refractive index and optical absorption", "method": {"name": "r²SCAN+rVV10 by independent particles, moved to HSE06's gap, without excitons, local fields, phonons or spin–orbit coupling", "program": "dft", "known_error": "In our tests on 54 crystals with direct gaps over 1.2 eV, it missed the refractive index measured below the gap by 3% on average, while Abbe numbers were about a quarter too high, and absorption near the edge was often only half the measured."}, "notes": ["If p, d or f levels of Tl form a band edge, spin–orbit coupling mixes them, which can brighten a weak or forbidden transition, though not one that parity forbids, and can shrink the spread between polarisations.", "The onsets share the error of HSE06's gap. In our tests on 150 semiconductors to which it gave 1 to 4 eV, HSE06 missed the measured gap by 0.3 eV on average, and was up to about 1 eV too narrow in ionic ones.", "Coordinates of k are in the reciprocal axes of the conventional cell.", "The remaining notes are on the crystal's structure and ground state.", "The gap in r²SCAN+rVV10 is typically 20 to 30% too narrow, by our tests."], "caution": "Some of these results are doubtful; see the notes after them.", "structure": {"cell": {"a": 12.859, "b": 6.722, "c": 9.374, "beta": 124.88}, "sites": [["Rb", "4i", 0.2045, 0, 0.8216], ["Tl", "4i", 0.3998, 0, 0.6099], ["Si", "4i", 0.1134, 0, 0.1813], ["S", "4g", 0, 0.24, 0], ["S", "4i", 0.1102, 0, 0.4008], ["S", "4i", 0.2957, 0, 0.237]], "relaxed_in": "r²SCAN+rVV10", "starting_structure": "a calculated one from the Open Quantum Materials Database"}, "values": {"refractive_index_at_long_wavelengths": 2.2, "electronic_permittivity": 4.84, "refractive_index_at_589_nm": 2.31, "refractive_index_at_589_nm_by_polarisation": {"at 19° from a": 2.25, "along b": 2.26, "at 53° from c": 2.42}, "birefringence_at_long_wavelengths": 0.141, "birefringence_at_589_nm": 0.176, "abbe_number": 14, "onset_of_direct_absorption_at_1_per_μm_eV": 3.55, "onset_above_band_gap_eV": 0.43, "onset_of_direct_absorption_at_10_per_μm_eV": 3.81, "direct_absorption_at_589_nm_per_μm": 0, "efficiency_of_an_ideal_solar_cell_0.5_μm_thick_by_direct_absorption_percent": 0.9}, "ground_state": {"method": "r²SCAN+rVV10", "program": "dft", "energy_above_hull_meV_per_atom": 0, "magnetic_order": "none"}, "notes_on_the_results": {"notes": ["Every transition is moved up by 0.46 eV, which makes the least direct gap 3.50 eV, as in HSE06. The band gap in HSE06 is 3.13 eV, and without phonons nothing is absorbed between the two.", "The transition across r²SCAN+rVV10's least direct gap, at the zone-boundary point k = (0.5, 0.5, 0), is forbidden or nearly so: its Kane energy 2|p|²/m is under 0.01 eV. The first transition at that point whose mean Kane energy is 1 eV or more lies 0.33 eV higher.", "Some polarisation reaches 1 per μm at 3.51 eV, and at 3.70 eV all of them do, a spread of 0.19 eV. The first polarisation lies along b and the last at 16° from a, 90° apart.", "Up to 10 eV, the mean ε₂, smoothed by 0.1 eV, has peaks of 4.9 at 4.3 eV, 5.7 at 5.2 eV and 7.3 at 7.8 eV.", "Sunlight (AM1.5G) offers 1.2 mA/cm² above the band gap of 3.13 eV, of which a film 500 nm thick on a mirror, with no reflection at its front, absorbs 0.4 by direct transitions. With only the radiative loss of a perfect absorber with that gap, a film's efficiency would be 0.9%. With so indirect a gap a real film also absorbs with a phonon's help, as silicon does, and could be far more efficient.", "Spin–orbit coupling, which is left out, narrows the least direct gap by 0.19 eV, and may move the onsets by as much.", "The remaining notes are on the crystal's structure and ground state.", "The crystal's relaxation began in space group P-1 with 12 atoms in the primitive cell, and ended within 0.03 Å of the higher symmetry of space group C2/m."]}, "run_times": {"this_property": ["HSE06 single point with band energies (12 atoms, 40 k-points, bands at 6 k-points): 48 s on 16 vCPUs (Intel Xeon).", "r²SCAN+rVV10 single point with independent-particle optics (12 atoms, 60 k-points, 104 bands, k·p interpolation between the k-points): 65 s on 16 vCPUs (Intel Xeon).", "r²SCAN+rVV10 single point with independent-particle optics (12 atoms, 60 k-points, 1 k-point for the optics, 26 empty bands): 22 s on 16 vCPUs (Intel Xeon).", "Together these used 36 vCPU-minutes."]}}